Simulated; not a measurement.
{"formula": "Li3MnAsO6", "space_group": "C2", "property": "magnetic ground state among collinear orders", "method": {"name": "r²SCAN+U (U = 1.7 eV on Mn)", "program": "dft", "known_error": "On oxides and halides with a U in our tests, it told rightly whether a magnet has a net moment or is an antiferromagnet in 158 of 184, missed measured ordered moments by 0.3 μB on average, and gave an order to 10 of 11 that really have none. Its competing phases and elements may have used any of our builds. Put on one zero, their energies agreed within 0.13 meV per atom in nine of ten, but about one magnetic run in fifty ended in another state."}, "notes": ["The moments are spins alone, and a site's is that within a sphere whose radius is about 0.4 of its atom's shortest bond.", "In our tests on oxides, the gap in r²SCAN with a U missed measured ones by 0.5 eV on average, and was about as often too wide as too narrow."], "caution": "Some of these results are doubtful; see the notes after them.", "values": {"magnetic_order": "antiferromagnetic", "kind_of_order_is_decided_in_this_method": true, "net_moment_μB_per_formula_unit": 0.0, "site_moments_μB": {"Mn": [2.61, -2.61]}, "list_of_orders": [{"order": "the ground state's order (spins opposed in none of the Mn–Mn pairs at 4.84 Å, all at 4.93 Å and all at 5.02 Å)", "energy_meV_per_magnetic_atom": -0.9}, {"order": "spins opposed in none of the Mn–Mn pairs at 4.84 Å, all at 4.93 Å and none at 5.02 Å", "energy_meV_per_magnetic_atom": -0.8}, {"order": "spins opposed in all of the Mn–Mn pairs at 4.84 Å, half at 4.93 Å and none at 5.02 Å", "energy_meV_per_magnetic_atom": -0.4}, {"order": "spins opposed in all of the Mn–Mn pairs at 4.84 Å, half at 4.93 Å and all at 5.02 Å", "energy_meV_per_magnetic_atom": -0.1}, {"order": "parallel spins", "energy_meV_per_magnetic_atom": 0}]}, "structure": {"cell": {"a": 4.841, "b": 8.598, "c": 5.022, "beta": 106.92}, "sites": [["Li", "2a", 0, 0, 0], ["Li", "2a", 0, 0.3207, 0], ["Li", "2b", 0, 0.1608, 0.5], ["Mn", "2b", 0, 0.8246, 0.5], ["As", "2b", 0, 0.4966, 0.5], ["O", "4c", 0.2122, 0.6543, 0.7074], ["O", "4c", 0.2369, 0.3492, 0.7164], ["O", "4c", 0.2497, 0.4759, 0.2842]], "relaxed_in": "r²SCAN+U (U = 1.7 eV on Mn)", "starting_structure": "a calculated one from the Open Quantum Materials Database"}, "ground_state": {"method": "r²SCAN+U", "program": "dft", "energy_above_hull_meV_per_atom": 60}, "notes_on_the_results": {"notes": ["By their coarse meshes of k-points, the list's energies can be several meV off.", "Spins are parallel out to 4.84 Å, and opposed in all of the Mn–Mn pairs at 4.93 Å and in all at 5.02 Å.", "This is the lowest state found from seven collinear starts. The list's distances and energies, per Mn, are from rougher runs with fewer k-points, on the structure relaxed from parallel spins. With the full k-points, and relaxed only where that promised a gain, this state lies 0.9 meV per Mn below parallel spins. Relaxing this order promised next to no gain, so its structure is the one to which the parallel start relaxed. The list leaves out further states, from +0.1 up."]}}